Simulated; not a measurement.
{"formula": "Cs3Lu2Cl9", "space_group": "R-3c", "property": "infrared spectrum", "method": {"name": "r²SCAN+rVV10, from the harmonic vibrations at Γ and the Born charges, with the response to a field in r²SCAN", "program": "dft", "known_error": "In our tests of r²SCAN on 200 measured infrared and Raman lines of 41 crystals, half of the frequencies were within 1.6% and nine in ten within 7%, soft ones worst, but no intensity was compared with a measurement."}, "notes": ["By symmetry, the optical modes are 6A1g + 14Eg, seen in Raman spectra alone; 7A2u + 13Eu, seen in infrared spectra alone; and 6A1u + 8A2g, seen in neither.", "Only a few kinds of bond are examined in naming a mode's motion, so it may also stretch others.", "The lines are at their harmonic, transverse frequencies. Stability away from Γ wasn't calculated. Intensities are areas, averaged over directions and for a mole of the formula as it's written. A relative one has the largest as 100, and is null where symmetry forbids the line. Brackets give the direction of the field that is absorbed. Only the main shares of the kinetic energy are given.", "The remaining notes are on the crystal's structure and ground state.", "The gap of a halide in r²SCAN+rVV10 is typically 25 to 35% too narrow, by our tests."], "values": {"infrared_active_lines": 20, "strongest_line_cm-1": 271, "its_intensity_km_per_mol": 492, "total_intensity_km_per_mol": 1578, "highest_polar_longitudinal_frequency_cm-1": 298, "lines": [{"frequency_cm-1": 36, "symmetry": "A2g", "relative_intensity": null, "raman_active": false, "kinetic_energy": "Lu 50%, Cs 27%, Cl 23%", "motion": "shifts Lu₂Cl₉ groups"}, {"frequency_cm-1": 40, "symmetry": "Eg", "relative_intensity": null, "raman_active": true, "kinetic_energy": "Cs 47%, Lu 34%, Cl 20%"}, {"frequency_cm-1": 44, "symmetry": "Eg", "relative_intensity": null, "raman_active": true, "kinetic_energy": "Cs 85%"}, {"frequency_cm-1": 46, "symmetry": "Eu (⊥ c)", "relative_intensity": 0, "raman_active": false, "kinetic_energy": "Cs 71%, Lu 16%"}, {"frequency_cm-1": 47, "symmetry": "A1g", "relative_intensity": null, "raman_active": true, "kinetic_energy": "Cs 96%"}, {"frequency_cm-1": 47, "symmetry": "A2u (∥ c)", "relative_intensity": 0, "raman_active": false, "kinetic_energy": "Cs 80%"}, {"frequency_cm-1": 49, "symmetry": "Eu (⊥ c)", "relative_intensity": 0, "raman_active": false, "kinetic_energy": "Cs 85%"}, {"frequency_cm-1": 50, "symmetry": "A2g", "relative_intensity": null, "raman_active": false, "kinetic_energy": "Cs 68%, Cl 28%"}, {"frequency_cm-1": 52, "symmetry": "A2g", "relative_intensity": null, "raman_active": false, "kinetic_energy": "Cl 68%, Cs 24%", "motion": "turns Lu₂Cl₉ groups"}, {"frequency_cm-1": 53, "symmetry": "Eg", "relative_intensity": null, "raman_active": true, "kinetic_energy": "Cs 94%"}, {"frequency_cm-1": 55, "symmetry": "A2u (∥ c)", "relative_intensity": 4, "raman_active": false, "kinetic_energy": "Cs 65%, Lu 21%"}, {"frequency_cm-1": 57, "symmetry": "A1u", "relative_intensity": null, "raman_active": false, "kinetic_energy": "Cs 97%"}, {"frequency_cm-1": 58, "symmetry": "Eg", "relative_intensity": null, "raman_active": true, "kinetic_energy": "Lu 50%, Cl 28%, Cs 22%"}, {"frequency_cm-1": 62, "symmetry": "A2g", "relative_intensity": null, "raman_active": false, "kinetic_energy": "Cs 78%, Cl 15%"}, {"frequency_cm-1": 64, "symmetry": "Eu (⊥ c)", "relative_intensity": 21, "raman_active": false, "kinetic_energy": "Cs 59%, Lu 23%, Cl 18%"}, {"frequency_cm-1": 67, "symmetry": "Eu (⊥ c)", "relative_intensity": 3, "raman_active": false, "kinetic_energy": "Cs 43%, Cl 31%, Lu 26%"}, {"frequency_cm-1": 69, "symmetry": "Eg", "relative_intensity": null, "raman_active": true, "kinetic_energy": "Cs 44%, Cl 29%, Lu 27%"}, {"frequency_cm-1": 76, "symmetry": "A2u (∥ c)", "relative_intensity": 0, "raman_active": false, "kinetic_energy": "Cl 88%", "motion": "turns Lu₂Cl₉ groups"}, {"frequency_cm-1": 81, "symmetry": "Eg", "relative_intensity": null, "raman_active": true, "kinetic_energy": "Cl 90%", "motion": "bends Lu₂Cl₉ groups"}, {"frequency_cm-1": 89, "symmetry": "A1g", "relative_intensity": null, "raman_active": true, "kinetic_energy": "Cl 96%", "motion": "bends Lu₂Cl₉ groups"}, {"frequency_cm-1": 90, "symmetry": "Eu (⊥ c)", "relative_intensity": 7, "raman_active": false, "kinetic_energy": "Cl 85%", "motion": "bends Lu₂Cl₉ groups"}, {"frequency_cm-1": 92, "symmetry": "A1u", "relative_intensity": null, "raman_active": false, "kinetic_energy": "Cl 65%, Lu 34%", "motion": "bends Lu₂Cl₉ groups"}, {"frequency_cm-1": 93, "symmetry": "Eg", "relative_intensity": null, "raman_active": true, "kinetic_energy": "Cl 90%", "motion": "bends Lu₂Cl₉ groups"}, {"frequency_cm-1": 94, "symmetry": "Eu (⊥ c)", "relative_intensity": 2, "raman_active": false, "kinetic_energy": "Cl 82%, Lu 17%", "motion": "bends Lu₂Cl₉ groups"}, {"frequency_cm-1": 98, "symmetry": "A2u (∥ c)", "relative_intensity": 1, "raman_active": false, "kinetic_energy": "Cl 99%", "motion": "bends Lu₂Cl₉ groups"}, {"frequency_cm-1": 99, "symmetry": "A1u", "relative_intensity": null, "raman_active": false, "kinetic_energy": "Cl 94%", "motion": "bends Lu₂Cl₉ groups"}, {"frequency_cm-1": 102, "symmetry": "A1g", "relative_intensity": null, "raman_active": true, "kinetic_energy": "Lu 67%, Cl 31%", "motion": "bends Lu₂Cl₉ groups"}, {"frequency_cm-1": 103, "symmetry": "A2g", "relative_intensity": null, "raman_active": false, "kinetic_energy": "Cl 99%", "motion": "bends Lu₂Cl₉ groups"}, {"frequency_cm-1": 104, "symmetry": "A2u (∥ c)", "relative_intensity": 27, "raman_active": false, "kinetic_energy": "Cl 83%", "motion": "bends Lu₂Cl₉ groups"}, {"frequency_cm-1": 106, "symmetry": "Eg", "relative_intensity": null, "raman_active": true, "kinetic_energy": "Cl 88%", "motion": "bends Lu₂Cl₉ groups"}, {"frequency_cm-1": 117, "symmetry": "A1u", "relative_intensity": null, "raman_active": false, "kinetic_energy": "Cl 54%, Lu 46%", "motion": "bends Lu₂Cl₉ groups"}, {"frequency_cm-1": 117, "symmetry": "Eu (⊥ c)", "relative_intensity": 3, "raman_active": false, "kinetic_energy": "Cl 98%", "motion": "bends Lu₂Cl₉ groups"}, {"frequency_cm-1": 118, "symmetry": "Eg", "relative_intensity": null, "raman_active": true, "kinetic_energy": "Cl 96%", "motion": "bends Lu₂Cl₉ groups"}, {"frequency_cm-1": 120, "symmetry": "Eu (⊥ c)", "relative_intensity": 16, "raman_active": false, "kinetic_energy": "Cl 92%", "motion": "bends Lu₂Cl₉ groups"}, {"frequency_cm-1": 133, "symmetry": "A2g", "relative_intensity": null, "raman_active": false, "kinetic_energy": "Cl 91%", "motion": "bends Lu₂Cl₉ groups"}, {"frequency_cm-1": 135, "symmetry": "A1g", "relative_intensity": null, "raman_active": true, "kinetic_energy": "Cl 86%", "motion": "bends Lu₂Cl₉ groups"}, {"frequency_cm-1": 147, "symmetry": "Eu (⊥ c)", "relative_intensity": 18, "raman_active": false, "kinetic_energy": "Cl 89%", "motion": "bends Lu₂Cl₉ groups"}, {"frequency_cm-1": 149, "symmetry": "Eg", "relative_intensity": null, "raman_active": true, "kinetic_energy": "Cl 90%", "motion": "bends Lu₂Cl₉ groups"}, {"frequency_cm-1": 187, "symmetry": "Eu (⊥ c)", "relative_intensity": 0, "raman_active": false, "kinetic_energy": "Cl 99%", "motion": "stretches Lu–Cl antisymmetrically"}, {"frequency_cm-1": 188, "symmetry": "Eg", "relative_intensity": null, "raman_active": true, "kinetic_energy": "Cl 99%", "motion": "stretches Lu–Cl antisymmetrically"}, {"frequency_cm-1": 202, "symmetry": "A2u (∥ c)", "relative_intensity": 64, "raman_active": false, "kinetic_energy": "Cl 80%, Lu 20%", "motion": "stretches Lu–Cl"}, {"frequency_cm-1": 207, "symmetry": "A2g", "relative_intensity": null, "raman_active": false, "kinetic_energy": "Cl 77%, Lu 22%", "motion": "stretches Lu–Cl"}, {"frequency_cm-1": 211, "symmetry": "Eu (⊥ c)", "relative_intensity": 24, "raman_active": false, "kinetic_energy": "Cl 94%", "motion": "stretches Lu–Cl"}, {"frequency_cm-1": 211, "symmetry": "Eg", "relative_intensity": null, "raman_active": true, "kinetic_energy": "Cl 96%", "motion": "stretches Lu–Cl"}, {"frequency_cm-1": 248, "symmetry": "A1g", "relative_intensity": null, "raman_active": true, "kinetic_energy": "Cl 90%", "motion": "stretches Lu–Cl symmetrically"}, {"frequency_cm-1": 252, "symmetry": "A1u", "relative_intensity": null, "raman_active": false, "kinetic_energy": "Cl 94%", "motion": "stretches Lu–Cl symmetrically"}, {"frequency_cm-1": 267, "symmetry": "Eg", "relative_intensity": null, "raman_active": true, "kinetic_energy": "Cl 82%, Lu 18%", "motion": "stretches Lu–Cl antisymmetrically"}, {"frequency_cm-1": 271, "symmetry": "Eu (⊥ c)", "relative_intensity": 100, "raman_active": false, "kinetic_energy": "Cl 81%, Lu 19%", "motion": "stretches Lu–Cl antisymmetrically"}, {"frequency_cm-1": 281, "symmetry": "A2u (∥ c)", "relative_intensity": 15, "raman_active": false, "kinetic_energy": "Cl 98%", "motion": "stretches Lu–Cl symmetrically"}, {"frequency_cm-1": 282, "symmetry": "A2g", "relative_intensity": null, "raman_active": false, "kinetic_energy": "Cl 98%", "motion": "stretches Lu–Cl symmetrically"}, {"frequency_cm-1": 283, "symmetry": "Eg", "relative_intensity": null, "raman_active": true, "kinetic_energy": "Cl 82%, Lu 17%", "motion": "stretches Lu–Cl antisymmetrically"}, {"frequency_cm-1": 284, "symmetry": "Eu (⊥ c)", "relative_intensity": 14, "raman_active": false, "kinetic_energy": "Cl 85%", "motion": "stretches Lu–Cl antisymmetrically"}, {"frequency_cm-1": 295, "symmetry": "A1g", "relative_intensity": null, "raman_active": true, "kinetic_energy": "Cl 94%", "motion": "stretches Lu–Cl symmetrically"}, {"frequency_cm-1": 297, "symmetry": "A1u", "relative_intensity": null, "raman_active": false, "kinetic_energy": "Cl 91%", "motion": "stretches Lu–Cl symmetrically"}]}, "structure": {"cell": {"a": 12.796, "c": 18.019}, "sites": [["Cs", "18e", 0.3387, 0, 0.25], ["Lu", "12c", 0, 0, 0.1491], ["Cl", "18e", 0.8456, 0, 0.25], ["Cl", "36f", 0.0052, 0.1758, 0.4142]], "relaxed_in": "r²SCAN+rVV10", "starting_structure": "a calculated one from the Open Quantum Materials Database"}, "ground_state": {"method": "r²SCAN+rVV10", "program": "dft", "energy_above_hull_meV_per_atom": 0, "magnetic_order": "none"}, "notes_on_the_results": {"notes": ["The Born charges, as means over directions and each element's atoms, are 1.36 for Cs, 3.14 for Lu and −1.15 for Cl. A line's dipole needn't follow from the mean Born charges, since their principal values run from −1.82 to −0.73 for Cl."]}, "run_times": {"this_property": ["r²SCAN+rVV10 finite-difference Γ-point phonons with their ground state (28 atoms, 3×3×3 k-mesh): 2.7 min on 16 vCPUs (AMD EPYC).", "r²SCAN DFPT permittivity and Born charges with their ground state (28 atoms, 3×3×3 k-mesh, further k-points of its own for the field's response): 25 s on 16 vCPUs (AMD EPYC).", "Together these used 50 vCPU-minutes."]}}